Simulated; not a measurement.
{"formula": "Mn4Co3Ni", "space_group": "I4/mmm", "property": "electric field gradients and quadrupole couplings", "method": {"name": "r²SCAN", "program": "our DFT code", "known_error": "In our tests on 74 crystals, none a known magnet or with a U, 83 quadrupole couplings lay typically 10% from the measured ones, but small ones can be far off, and in four salts with nearly degenerate d orbitals Fe's Mössbauer splittings were mostly 1.6 to 3 times too large."}, "notes": ["The gradients are for atoms at rest. Vzz is the tensor's principal value of largest size. A coupling is the size of eQVzz/h, for the isotope's tabulated quadrupole moment Q (Stone, IAEA, INDC(NDS)-0833, 2021). A site's number counts its element's sites in the structure's order.", "The gradient at Ni is less sure than the known error says. In our repeats of gradients over 0.3 × 10²¹ V/m² that passed our other checks, our DFT code's and VASP's sizes differed by over a quarter at 17 of 48 sites of Ni and 12 of 44 of Ir, against 4% of all others.", "The gradients are those of the magnetic state, whose order, uneven filling of the orbitals or slight distortion can give a site a gradient or an asymmetry that the structure's symmetry forbids. Where it makes a site's atoms differ, the largest is given. An NQR line leaves out the hyperfine field of that order, which would split it.", "The remaining notes are on the crystal's structure and ground state.", "r²SCAN puts the magnetic metals Cr, Fe and Co too low in energy beside many of their compounds, so one that has been made can seem unstable, most of all where that element is among its competing phases.", "r²SCAN can give a metal moments that are too large, or that the real one lacks, and can choose the wrong order.", "r²SCAN's large moments on Mn made several metals' volumes over 5% too large in our tests."], "caution": "Some of these results are doubtful; see the notes after them.", "structure": {"cell": {"a": 4.046, "c": 11.446}, "sites": [["Mn", "8g", 0, 0.5, 0.1266], ["Co", "2a", 0, 0, 0], ["Co", "4e", 0, 0, 0.25], ["Ni", "2b", 0, 0, 0.5]], "relaxed_in": "r²SCAN", "starting_structure": "a calculated one from the Alexandria database"}, "values": {"sites": {"Mn": {"Vzz_1e21_V_per_m2": 0.03}, "Co1": {"Vzz_1e21_V_per_m2": -1.33, "asymmetry": 0.0, "Vzz_axis": "along c", "isotope": "59Co", "quadrupole_coupling_size_MHz": 13.5, "highest_NQR_line_MHz": 2.89}, "Co2": {"Vzz_1e21_V_per_m2": 0.61, "asymmetry": 0.0, "Vzz_axis": "along c", "isotope": "59Co", "quadrupole_coupling_size_MHz": 6.23, "highest_NQR_line_MHz": 1.33}, "Ni": {"Vzz_1e21_V_per_m2": 0.42, "asymmetry": 0.0, "isotope": "61Ni", "quadrupole_coupling_size_MHz": 1.65, "highest_NQR_line_MHz": 0.825}}}, "ground_state": {"method": "r²SCAN", "program": "our DFT code", "energy_above_hull_meV_per_atom": 48, "magnetic_order": "ferromagnetic"}, "notes_on_the_results": {"notes": ["By Löwdin's projections, Co1's d orbitals hold 7.88 electrons, and dxy + dx²−y² − (dxz + dyz)/2 − dz² is 0.00, with z along the axis of Vzz; Co2's d orbitals hold 7.87 electrons, and dxy + dx²−y² − (dxz + dyz)/2 − dz² is 0.00, with z along the axis of Vzz. These counts move charge from anions to cations, so they compare only between sites with like neighbours, and to about 0.03 electron. A positive imbalance makes Vzz more positive, but uneven p orbitals, which aren't counted, often outweigh it.", "At Mn and Ni, a coarser mesh of k-points may change the gradient by up to a quarter, or by 0.04 × 10²¹ V/m² where it is small.", "At Mn the asymmetry comes out as 0.97, and 55Mn's coupling and highest NQR line as 0.213 and 0.057 MHz. Only Vzz is given as a value, and it shows only that the gradient is near zero, since in a metal so small a one may be mostly the k-mesh's noise.", "Where the asymmetry is near 1, Vzz's sign and axis say little."]}, "run_times": {"this_property": ["Our DFT code, r²SCAN single point with electric field gradients, 2 runs (8 atoms, spin-polarised): 38 s (2,048 k-points) and 67 s (4,000 k-points) on 16 vCPUs (AMD EPYC).", "Our DFT code, r²SCAN single point (8 atoms, 864 k-points, spin-polarised): 86 s on 4 vCPUs (AMD EPYC).", "Together these used 34 vCPU-minutes."]}}